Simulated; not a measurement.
{"formula": "NaAcMo2O8", "space_group": "I-4", "property": "relaxed structure and formation energy", "method": {"name": "r²SCAN", "program": "dft", "known_error": "On oxides and halides in our tests, it missed measured formation enthalpies by 0.07 eV per atom and volumes by 1% on average."}, "notes": ["A learned potential took the relaxation's first steps, and DFT finished it. No distortion of lower symmetry was looked for, except any that an order of spins or orbitals brings, so the crystal may be unstable against one.", "The values with spin–orbit coupling rest on a further run, with no atom moved. All the others leave it out.", "The hull is built from a list of measured and predicted phases of these elements, in the same method. Most of those were relaxed by a learned potential and then loosely by DFT, which in a few left the potential's cell as it was.", "In our tests the cohesive energies of 22 transition metals missed by 0.4 eV per atom on average, and a compound carries its elements' errors in proportion.", "A label such as Mo1 counts that element's sites, in the structure's order.", "The formation energy is relative to bcc Na, fcc Ac, bcc Mo and O₂ molecules.", "Our list of phases has no other structure of this formula, so none was compared.", "Actinium has no stable isotope, so this crystal is radioactive.", "In a wide-gap oxide of Ti, V, Nb, Ta, Mo or W, the gap in r²SCAN is typically 0 to 15% below the measured edge of absorption, by our tests."], "structure": {"cell": {"a": 5.433, "c": 11.851}, "sites": [["Na", "2a", 0, 0, 0], ["Ac", "2c", 0, 0.5, 0.25], ["Mo", "2b", 0, 0, 0.5], ["Mo", "2d", 0, 0.5, 0.75], ["O", "8g", 0.1398, 0.2308, 0.416], ["O", "8g", 0.1369, 0.738, 0.8312]], "relaxed_in": "r²SCAN", "before_relaxation": {"source": "a calculated one from the Alexandria database", "space_group": "I-4", "cell": {"a": 5.497, "c": 12.04}, "sites": [["Na", "2a", 0, 0, 0], ["Ac", "2c", 0, 0.5, 0.25], ["Mo", "2b", 0, 0, 0.5], ["Mo", "2d", 0, 0.5, 0.75], ["O", "8g", 0.1364, 0.2343, 0.4156], ["O", "8g", 0.1391, 0.7394, 0.8307]]}}, "values": {"formation_energy_eV_per_atom": -2.641, "energy_above_hull_meV_per_atom": 0, "cohesive_energy_eV_per_atom": 5.86, "band_gap_eV": 4.11, "gap_is_direct": true, "least_direct_gap_eV": 4.11, "density_g_per_cm3": 5.41, "volume_Å3_per_atom": 14.58, "magnetic_order": "none", "formation_energy_with_spin_orbit_eV_per_atom": -2.64, "band_gap_with_spin_orbit_eV": 4.09, "least_direct_gap_with_spin_orbit_eV": 4.09, "dimensions_of_bonding": 3, "is_polar": false, "nearest_neighbours_Å": {"Mo–O": 1.77, "Ac–O": 2.57, "Na–O": 2.57}, "neighbours": {"Na": "8 O (4 at 2.57 and 4 at 2.64 Å) [NaO₈ triangular dodecahedron]", "Ac": "8 O (4 at 2.57 and 4 at 2.62 Å) [AcO₈ triangular dodecahedron]", "Mo1": "4 O at 1.77 Å [MoO₄ tetrahedron]", "Mo2": "4 O at 1.78 Å [MoO₄ tetrahedron, angles 107 to 114°]", "O1": "1 Mo at 1.77 Å, 1 Ac at 2.57 Å and 1 Na at 2.64 Å", "O2": "1 Mo at 1.78 Å, 1 Na at 2.57 Å and 1 Ac at 2.62 Å"}, "shortest_distances_of_other_pairs_Å": {"Na–Mo": 3.84, "Ac–Mo": 3.84}, "lowest_mixture_of_other_formulas": [{"formula": "Ac2Mo3O12", "space_group": "C2/c", "share_of_atoms": 0.708, "formation_energy_eV_per_atom": -2.756, "structure_is_by_analogy": true}, {"formula": "Na2MoO4", "space_group": "Fd-3m", "share_of_atoms": 0.292, "formation_energy_eV_per_atom": -2.239, "structure_is_from": "the Materials Project"}], "energy_above_that_mixture_meV_per_atom": -36}, "notes_on_the_results": {"notes": ["Through its 8 O, Na shares edges with 4 Ac, and corners with 8 Mo. Through its 8 O, Ac shares edges with 4 Na, and corners with 8 Mo. Through its 4 O, each Mo shares corners with 4 Na and 4 Ac.", "The relaxed crystal is itself among the listed phases, one built by analogy with a form of NaNdMo₂O₈.", "No moments survive from a start with parallel spins.", "The band gap is direct, at Γ."]}, "run_times": {"relaxation_and_ground_state": ["The learned potential PET-MAD, first guess at the structure, which DFT may not use (12 atoms): 14 s on 4 vCPUs (Intel Xeon).", "r²SCAN single point, 3 runs (12 atoms): from 9 s (32 k-points) to 66 s (75 k-points, spin-polarised) on 4 vCPUs, summing to 93 s.", "r²SCAN relaxation (12 atoms, 75 k-points, 5 steps): 92 s on 4 vCPUs (Intel Xeon).", "r²SCAN single point with band energies, 2 runs (12 atoms, 75 k-points): 22 s (bands at 3 k-points) and 44 s (bands at 49 k-points) on 4 vCPUs (Intel Xeon).", "r²SCAN+SOC single point with band energies (12 atoms, 32 k-points, bands at 7 k-points): 67 s on 4 vCPUs (Intel Xeon).", "Together these used 22 vCPU-minutes."]}}